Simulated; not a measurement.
{"formula": "LaCo2Cu", "space_group": "R-3m", "property": "electric field gradients and quadrupole couplings", "method": {"name": "r²SCAN", "program": "dft", "known_error": "In our tests on 74 crystals, none a known magnet or with a U, 83 quadrupole couplings lay typically 10% from the measured ones, but small ones can be far off, and in four salts with nearly degenerate d orbitals Fe's Mössbauer splittings were mostly 1.6 to 3 times too large."}, "notes": ["The gradients are for atoms at rest. Vzz is the tensor's principal value of largest size. A coupling is the size of eQVzz/h, for the isotope's tabulated quadrupole moment Q (Stone, IAEA, INDC(NDS)-0833, 2021).", "The gradients are those of the magnetic state, whose order, uneven filling of the orbitals or slight distortion can give a site a gradient or an asymmetry that the structure's symmetry forbids. Where it makes a site's atoms differ, the largest is given. An NQR line leaves out the hyperfine field of that order, which would split it.", "The remaining notes are on the crystal's structure and ground state.", "r²SCAN puts the magnetic metals Cr, Fe and Co too low in energy beside many of their compounds, so one that has been made can seem unstable, most of all where that element is among its competing phases.", "r²SCAN can give a metal moments that are too large, or that the real one lacks, and can choose the wrong order."], "caution": "Some of these results are doubtful; see the notes after them.", "values": {"sites": {"La": {"Vzz_1e21_V_per_m2": -8.2, "asymmetry": 0.0, "isotope": "139La", "quadrupole_coupling_size_MHz": 40.8, "highest_NQR_line_MHz": 8.75}, "Co": {"Vzz_1e21_V_per_m2": 6.84, "asymmetry": 0.0, "isotope": "59Co", "quadrupole_coupling_size_MHz": 69.4, "highest_NQR_line_MHz": 14.9}, "Cu": {"Vzz_1e21_V_per_m2": 5.65, "asymmetry": 0.0, "Vzz_axis": "along c", "isotope": "63Cu", "quadrupole_coupling_size_MHz": 30.0, "highest_NQR_line_MHz": 15.0}}}, "structure": {"cell": {"a": 4.144, "c": 14.759}, "sites": [["La", "3a", 0, 0, 0], ["Co", "6c", 0, 0, 0.1808], ["Cu", "3b", 0, 0, 0.5]], "relaxed_in": "r²SCAN", "starting_structure": "a calculated one from the Alexandria database"}, "ground_state": {"method": "r²SCAN", "program": "dft", "energy_above_hull_meV_per_atom": 121, "magnetic_order": "antiferromagnetic"}, "notes_on_the_results": {"notes": ["By Löwdin's projections, Cu's d orbitals hold 9.69 electrons, and dxy + dx²−y² − (dxz + dyz)/2 − dz² is −0.07, with z along the axis of Vzz. These counts move charge from anions to cations, so they compare only between sites with like neighbours, and to about 0.03 electron. A positive imbalance makes Vzz more positive, but uneven p orbitals, which aren't counted, often outweigh it.", "At La and Co, a coarser mesh of k-points may change the gradient by up to a quarter, or by 0.04 × 10²¹ V/m² where it is small."]}, "run_times": {"this_property": ["r²SCAN single point with electric field gradients, 2 runs (8 atoms, spin-polarised): 28 s (1,350 k-points) and 1.9 min (3,267 k-points) on 16 vCPUs.", "r²SCAN single point (8 atoms, 2,000 k-points, spin-polarised): 69 s on 16 vCPUs (Intel Xeon).", "Together these used 57 vCPU-minutes."]}}